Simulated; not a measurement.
{"formula": "Ca2CdSbP", "space_group": "Cmc2_1", "property": "refractive index and optical absorption", "method": {"name": "r²SCAN+rVV10 by independent particles, moved to HSE06's gap, without excitons, local fields, phonons or spin–orbit coupling", "program": "dft", "known_error": "In our tests on 54 crystals with direct gaps over 1.2 eV, it missed the refractive index measured below the gap by 3% on average, while Abbe numbers were about a quarter too high, and absorption near the edge was often only half the measured."}, "notes": ["If p, d or f levels of Sb form a band edge, spin–orbit coupling mixes them, which can brighten a weak or forbidden transition, though not one that parity forbids, and can shrink the spread between polarisations.", "The onsets share the error of HSE06's gap. In our tests on 150 semiconductors to which it gave 1 to 4 eV, HSE06 missed the measured gap by 0.3 eV on average, and was up to about 1 eV too narrow in ionic ones.", "The remaining notes are on the crystal's structure and ground state.", "Without spin–orbit coupling, a narrow gap in r²SCAN+rVV10 of a compound of Sb, Te, Hg or Tl can be too wide as well as too narrow."], "caution": "Some of these results are doubtful; see the notes after them.", "structure": {"cell": {"a": 4.376, "b": 17.193, "c": 6.897}, "sites": [["Ca", "4a", 0, 0.0216, 0], ["Ca", "4a", 0, 0.1859, 0.2925], ["Cd", "4a", 0, 0.403, 0.1575], ["Sb", "4a", 0, 0.1811, 0.7917], ["P", "4a", 0, 0.4416, 0.7837]], "relaxed_in": "r²SCAN+rVV10", "starting_structure": "a calculated one, made by putting other elements into a structure from the Materials Project or the Crystallography Open Database and relaxing it with the learned potential PET-OMat"}, "values": {"refractive_index_at_long_wavelengths": 3.1, "electronic_permittivity": 9.62, "refractive_index_at_589_nm": 3.73, "refractive_index_at_589_nm_by_polarisation": {"along a": 3.68, "along b": 3.94, "along c": 3.57}, "birefringence_at_long_wavelengths": 0.154, "birefringence_at_589_nm": 0.364, "abbe_number": null, "onset_of_direct_absorption_at_1_per_μm_eV": 1.74, "onset_above_band_gap_eV": 0.75, "onset_of_direct_absorption_at_10_per_μm_eV": 2.53, "direct_absorption_at_589_nm_per_μm": 3.2, "efficiency_of_an_ideal_solar_cell_0.5_μm_thick_by_direct_absorption_percent": 14.9}, "ground_state": {"method": "r²SCAN+rVV10", "program": "dft", "energy_above_hull_meV_per_atom": 16, "magnetic_order": "none"}, "notes_on_the_results": {"notes": ["Every transition is moved up by 0.34 eV, which makes the least direct gap 1.28 eV, as in HSE06. The band gap in HSE06 is 1.00 eV, and without phonons nothing is absorbed between the two.", "The transition across r²SCAN+rVV10's least direct gap, at Γ, is forbidden or nearly so: its Kane energy 2|p|²/m is under 0.01 eV. The first transition at that point whose mean Kane energy is 1 eV or more lies 0.70 eV higher.", "Direct absorption that is under 1 per μm, but can still matter in a thick piece, begins at the least direct gap of 1.28 eV.", "Some polarisation reaches 1 per μm at 1.68 eV, and at 1.80 eV all of them do, a spread of 0.13 eV. By axis, it is first reached at 1.71 eV along a, 1.80 eV along b and 1.68 eV along c.", "Up to 8 eV, the mean ε₂, smoothed by 0.1 eV, has a peak of 19 at 3.5 eV.", "Light of 589 nm lies above the direct gap, so the index there is the real part of a complex one, which we haven't tested and which can change fast with the wavelength. The mean index rises by 0.5575 from 656 to 486 nm, for an Abbe number of 4.9, which doesn't count, since the crystal absorbs at or near those wavelengths.", "Sunlight (AM1.5G) offers 48.4 mA/cm² above the band gap of 1.00 eV, of which a film 500 nm thick on a mirror, with no reflection at its front, absorbs 23.6 by direct transitions. With only the radiative loss of a perfect absorber with that gap, a film's efficiency would be 14.9%.", "Spin–orbit coupling, which is left out, narrows the least direct gap by 0.09 eV, and may move the onsets by as much."]}, "run_times": {"this_property": ["HSE06 single point with band energies (10 atoms, 72 k-points, bands at 2 k-points): 49 s on 16 vCPUs (AMD EPYC).", "r²SCAN+rVV10 single point with independent-particle optics (10 atoms, 120 k-points, 128 bands, k·p interpolation between the k-points): 2.0 min on 4 vCPUs (Intel Xeon).", "r²SCAN+rVV10 single point with independent-particle optics (10 atoms, 120 k-points, 1 k-point for the optics, 36 empty bands): 65 s on 4 vCPUs (Intel Xeon).", "Together these used 25 vCPU-minutes."]}}